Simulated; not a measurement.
{"formula": "BaCO3", "space_group": "Pmmn", "property": "point defect", "of": {"defect": "F on O's site", "site": ["O", "4e", 0.25, 0.5486, 0.6342]}, "method": {"name": "r²SCAN supercell at one k-point, searched from several starting structures in PBEsol, relaxed in VASP, given its energies by single points in our DFT code, corrected for its size, and set against HSE06's band edges", "program": "VASP 6.6.1 for the supercells' structures, with our DFT code for their energies, our DFT code for the band edges and the permittivity, and pydefect 0.10.1 for the correction", "known_error": "Twenty donors' levels were 0.15 eV from measured ones on average, but the seven deeper than 0.1 eV were 0.4 off and the worst 1.4; formation energies were 0.5 eV off for Schottky and Frenkel pairs, nearly all in halides, and a like calculation of neutral oxygen vacancies was 0.8 eV off. All those tests but the oxygen vacancies' had VASP's energies for the supercells, and not our DFT code's. The cells weren't relaxed again in our DFT code, which would usually change the energies only slightly. A capture's relaxation and emission peak are more sensitive to that."}, "notes": ["A charge more negative than −1 would be unusual for this defect, and isn't counted. Its last electrons may be trapped on the host's atoms beside it. Whether a charge more negative than −1 is stable isn't known, since that turns on an energy that this method can't give.", "The remaining notes are on the crystal's structure and ground state.", "The gap in r²SCAN is typically 20 to 30% too narrow, by our tests."], "caution": "Some of these results are doubtful; see the notes after them.", "values": {"host_band_gap_eV": 6.47, "stable_charges": [1, 0, -1], "further_charges_may_be_stable": true, "transition_levels": [{"charges": "+1/0", "above_valence_band_eV": 3.58, "below_conduction_band_eV": 2.89}, {"charges": "0/-1", "above_valence_band_eV": 3.69, "below_conduction_band_eV": 2.78}], "formation_energy_with_fermi_level_at_valence_band_top_eV": {"+1": -1.06, "0": 2.52, "-1": 6.21}, "formation_energy_with_fermi_level_in_mid_gap_eV": 2.18, "growth_for_these_energies": {"favours_the_defect": "most", "chemical_potentials_from_elements_at_0_K_eV": {"F": -3.42, "O": -2.05}, "in_equilibrium_with": ["elemental C", "solid CO₂ from the Materials Project", "solid Ba₂(CO₃)F₂ (structure by analogy)"]}, "unpaired_electrons": {"+1": 0, "0": 1, "-1": 0}, "capture_of_a_carrier": {"charge_before": 0, "captures": "hole", "zero_phonon_line_eV": 3.58, "relaxation_energy_eV": null, "mean_phonon_energy_meV": null, "huang_rhys_factor": null, "classical_barrier_to_nonradiative_capture_eV": null, "emission_peak_if_radiative_eV": null, "emission_width_at_300_K_eV": null}}, "structure": {"origin_choice": 2, "cell": {"a": 5.188, "b": 5.539, "c": 4.627}, "sites": [["Ba", "2a", 0.25, 0.25, 0.1226], ["C", "2b", 0.25, 0.75, 0.4952], ["O", "2b", 0.25, 0.75, 0.216], ["O", "4e", 0.25, 0.5486, 0.6342]], "relaxed_in": "r²SCAN", "starting_structure": "a calculated one from the Materials Cloud three-dimensional crystals database, as copied in the data set Massive Atomic Diversity"}, "ground_state": {"method": "r²SCAN", "program": "our DFT code", "energy_above_hull_meV_per_atom": 47, "magnetic_order": "none"}, "notes_on_the_results": {"notes": ["Charges from +1 to −3 were calculated, in a supercell of 80 atoms whose images lie 10.8 Å apart. There, at one mean-value k-point, away from Γ, VASP relaxed 18 defect structures with PBEsol, and then, with r²SCAN, the best at each charge that the defect held. A relaxation stops, often at its first step in the second functional, once it is predicted to gain under 4 meV more in the first or 8 meV in the second, and that gain is counted. One that runs out of steps may have up to 50 meV left. The size correction (after Kumagai and Oba) uses a static permittivity of 10.7 to 15.8 by axis. Of two sites it is on the one that is lowest at a charge of +1, by 0.04 eV in PBEsol. Its other charges were started only there, and on another site its levels may differ.", "Aligned by the mean electrostatic potential, HSE06's valence-band top lies 0.89 eV below r²SCAN's, and its conduction-band bottom 0.40 eV above r²SCAN's, whose gap is 5.19 eV with the supercell's settings. Unless it is said below, a deep level stays put while those edges move, so its depth changes by that edge's shift.", "The formation energies and levels are from single points in our DFT code with r²SCAN, at the same k-point, on the structures that VASP relaxed: the perfect cell's and the defect's at charges of +1, 0, −1, −2 and −3. The elements' energies are our DFT code's too, as the chemical potentials are. The structures, the spins, the orbitals that decide which states count and the relaxation that follows a capture are VASP's. So are r²SCAN's own gap and band edges above, and the energy by which the perfect crystal traps a carrier, which therefore compares only roughly with the energies here.", "At a charge of +1, it has 1 C at 1.47 Å, where O had 1 C at 1.29 Å. At a charge of 0, with one unpaired electron and 51% of the atoms' spin on one C, it has 1 C at 2.23 Å, 3 Ba at 2.52 to 2.79 Å and 1 O at 2.71 Å, where O had 1 C at 1.29 Å, 1 O at 2.23 Å and 1 Ba at 2.89 Å, and lies 0.6 Å off the site. At a charge of −1, it has 3 Ba at 2.46 to 2.65 Å, 2 C at 2.46 to 2.68 Å and 4 O at 2.74 to 2.87 Å, where O had 1 C at 1.29 Å and 2 O at 2.23 to 2.93 Å, and lies 0.8 Å off the site. At a charge of −2, with one unpaired electron and 48% of the atoms' spin on one C, it has 4 Ba at 2.47 to 2.82 Å, 1 C at 2.66 Å and 5 O at 2.77 to 2.96 Å, where O had 1 C at 1.29 Å and 4 O at 2.23 to 3.15 Å, and lies 0.6 Å off the site, and one C atom has moved 0.9 Å away from the defect's site. At a charge of −3, it has 4 Ba at 2.46 to 2.76 Å, 1 C at 2.78 Å and 5 O at 2.78 to 2.93 Å, where O had 1 C at 1.29 Å and 3 O at 2.23 to 2.91 Å, and lies 0.6 Å off the site, and one C atom has moved 1.0 Å away from the defect's site.", "At a charge of 0 the defect can capture a hole from the valence-band top, which frees 3.58 eV. The energy that the atoms then give to phonons is uncertain, since before they move the captured carrier may lie partly in a band, so it isn't given, and nor is what follows from it. Any error in HSE06's gap passes into these energies. The hole is taken from its band's edge, though by this method it first traps itself in this crystal, by 0.76 eV, which would lower the zero-phonon line by as much.", "These numbers aren't settled, and are only for information. With the Fermi level at the valence-band top, the formation energy came out at 11.68 eV at a charge of −2 and 17.78 eV at −3. Counted from the valence-band top, the runs put the level (−1/−2) at 5.47 eV and the level (−2/−3) at 6.10 eV.", "F₂ and O₂ are taken as no richer than at 1000 K and 1 bar, and all else is at 0 K. With the Fermi level less than 1.06 eV above the valence-band top, or less than 0.26 eV below the conduction-band bottom, its energy is below zero, so it would form until it had pushed the Fermi level back. The supercell's shape and volume were held, and the strain around this F reaches its images, so the formation energies may be too high or too low.", "The charge 0 is stable by only 0.05 eV, which is within this method's error, so it may not be stable at all. Only the nearest neighbours are listed, so longer bonds may be left out. HSE06 often makes so wide a gap too narrow, by a few tenths of an eV or, in the widest, by over 2 eV, so levels may lie further from one edge or both than is given, and one just inside the true gap may be missed. The edges' error also passes into the formation energies of charged states, and of those with a shallow or localised carrier.", "The remaining notes are on the crystal's structure and ground state.", "The crystal lies 47 meV per atom above another structure of this formula, a measured one (COD 9013804) in space group Pnma."]}, "run_times": {"this_property": ["Our DFT code, r²SCAN single point (10 atoms, 72 k-points): 6 s on 4 vCPUs (AMD EPYC).", "Our DFT code, HSE06 single point with band energies (10 atoms, 36 k-points, bands at 4 k-points): 25 s on 16 vCPUs (AMD EPYC).", "Our DFT code, r²SCAN single point with band energies (10 atoms, 192 k-points, bands at 4 k-points): 10 s on 4 vCPUs (AMD EPYC).", "Our DFT code, r²SCAN DFPT Γ-point phonons, permittivity and Born charges with their ground state (10 atoms, 72 k-points, further k-points of its own for the field's response): 20 s on 16 vCPUs (AMD EPYC).", "pydefect, finite-size charge corrections, 24 runs: 2 to 9 s each on 4 vCPUs, summing to 67 s.", "Our DFT code, r²SCAN single point, 6 runs (80 atoms, 1 k-point): from 26 s to 93 s (spin-polarised, charged cell) on 4 vCPUs (Intel Xeon), summing to 4.5 min.", "Its runs, timed or not, include those on the perfect crystal, and any on an element, but not those behind its hull of competing phases."]}}